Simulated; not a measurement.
{"what": "Decomposition of MoO2Br in the gas", "formula": "MoO2Br", "about": "The first step by which one uncharged molecule falls into two, in the gas, which competes with atomic layer deposition. Routes of several steps, chains of radicals, reactions between molecules and those on surfaces weren't searched, and any of them can be far faster. The molecule is a precursor, a co-reactant or a possible by-product of a cycle that deposits a conductor, and may never have been made. Formulas show which atoms are joined, and no multiple bonds.", "method": {"program": "The DFT code, in Gaussian basis sets, with all electrons and scalar relativity (X2C), but for the values that are marked as in plane waves.", "search": "The learned potential OrbMol-v2 searched each species' shapes, conformers and spins. It also ranked the breaking of every bond outside a ring, and the usual eliminations, in which an atom or group moves through a ring of up to six to another that then leaves. It sought the saddles of up to six with low products. DFT followed the loss of each ligand from a metal, and what the potential found likeliest of the rest. Retro-ene steps, those that break two bonds of a ring, and most within one alkyl group weren't searched.", "structures": "The lowest few forms of each low spin, and the saddles, were relaxed in PBE0-D3(BJ), which also gave the harmonic vibrations. That used x2c-TZVPPall on C and H, and the energies' basis on other atoms.", "energies": "Single points on those structures, each with a search for lower electronic states, in x2c-TZVPPall (quadruple zeta from K on) with added diffuse functions, and with no counterpoise correction. Open shells are unrestricted, and so is a singlet where that lowers it. Each species has the spin that is lowest in ωB97M-V, which is the main method, and a saddle has the molecule's. ωB97M(2) is a double hybrid, which can fail badly for a partly filled d shell.", "CCSD(T)": "On restricted Hartree–Fock orbitals, in x2c-TZVPPall, plus MP2's change on going to x2c-QZVPPall with added diffuse functions. Hf to Hg instead have cc-pwCVTZ-PP and cc-pwCVQZ-PP, with core potentials. The valence is correlated, with any shells just under it. It isn't extrapolated to a complete basis.", "plane_waves": "Four functionals that are used on metals' surfaces are shown for comparison, and enter no rate. They are PAW single points on the same structures and spins, with 10 Å or more between periodic images, and cutoffs centred on 510 or 570 eV. RPBE has no dispersion, and optB88-vdW is close kin to rev-vdW-DF2, so their agreement shows little.", "thermal_terms": "An ideal gas of rigid rotors with unscaled harmonic vibrations, in one conformer. The entropy of modes under about 100 cm⁻¹ is damped by Grimme's formula. All the methods share these terms, and the spin–orbit shift.", "charges_and_bond_orders": "Intrinsic charges come from the DFT code's own form of intrinsic atomic orbitals, and bond orders are Wiberg–Mayer indices in similar orbitals.", "rates": "A channel with a saddle has transition-state theory's rate, with no tunnelling. One without is a rough ceiling, as no path was calculated: the equilibrium constant, times the rate at which its products would rejoin at every collision of hard spheres 5 Å across. That ceiling and kT/h cap every channel. A barrier to rejoining, a change of spin or the need to line up can make the real rate lower by powers of ten. Each is then slowed to 100 Pa of N2 by Lindemann and Hinshelwood's formula, with strong collisions and harmonic states. They're forward rates alone, and an error of 10 kJ/mol changes one 8-fold at 300 °C. The shared entropies' error can be tenfold too, and isn't in the spread."}, "check_against_measurements": "On 30 measured transition metals' bond enthalpies (nearly all to F, Cl or methyl, and none of them to Zr or Hf), ωB97M-V is off by a mean of 18 kJ/mol (4.8%), and passes the marks that were set beforehand. Those had too few cases like this molecule's fastest channel to check it. Against 5 measured rates of silanes' and aluminium alkyls' eliminations at high pressure, the rates were off by a mean factor of 18.1 in ωB97M-V, 19.8 in PBE0-D3(BJ) and 86.0 in r²SCAN-D4. As free-energy barriers, in ωB97M-V, 8 differences between them of over 0.2 eV (0.68 on average) were 29% off, and 100% had the right sign. So ωB97M-V missed our pass mark (tenfold, with differences under 50% off and 85% right in sign). No transition metal's rate was checked, nor the slowing at low pressure.", "searched": {"starts_of_the_molecule": 20, "channels_ranked_by_the_learned_potential": 3, "saddles_sought": 0, "saddles_that_it_found": 0}, "doubts": ["Some of these results are doubtful; see the notes after them."], "channels": [{"reaction": "MoO2Br → MoO2 + Br", "how": "a ligand leaves the metal", "products_less_the_molecule": {"enthalpy_at_298_K_kJ_per_mol": {"ωB97M-V": 370.0, "PBE0-D3(BJ)": 379.7, "r²SCAN-D4": 390.9, "ωB97M(2)": 391.3, "CCSD(T)": 384.4}, "agreement": "They agree on its sign, and span 21 kJ/mol, or 6% of ωB97M-V's.", "the_same_in_plane_waves": {"rev-vdW-DF2": 390.6, "r²SCAN+rVV10": 393.3, "optB88-vdW": 386.8, "RPBE": 361.8}, "spin–orbit_shift_within_those_kJ_per_mol (self-consistent two-component PBE0's)": -15.6, "PBE0-D3(BJ)_entropy_at_298_K_and_1_bar_J_per_mol_K": 119}, "ceiling_on_the_forward_rate_at_300_°C": {"log10_per_s_in_100_Pa_of_N2": {"ωB97M-V": -20.6, "PBE0-D3(BJ)": -21.4, "r²SCAN-D4": -22.4, "ωB97M(2)": -22.4, "CCSD(T)": -21.8}, "in_ωB97M-V": {"at_high_pressure": {"log10_per_s": -17.8, "Arrhenius_energy_kJ_per_mol": 368, "log10_of_the_prefactor_per_s": 15.8}, "log10_of_the_share_of_10_Pa_of_this_reactant_that_this_step_alone_would_split_at_equilibrium": -11.7}}}, {"reaction": "MoO2Br → MoOBr + O", "how": "a ligand leaves the metal", "products_less_the_molecule": {"enthalpy_at_298_K_kJ_per_mol": {"ωB97M-V": 588.7, "PBE0-D3(BJ)": 586.5, "r²SCAN-D4": 630.2, "ωB97M(2)": 624.3, "CCSD(T)": 604.7}, "agreement": "They agree on its sign, and span 44 kJ/mol, or 7% of ωB97M-V's.", "the_same_in_plane_waves": {"rev-vdW-DF2": 685.1, "r²SCAN+rVV10": 634.2, "optB88-vdW": 673.8, "RPBE": 637.9}, "spin–orbit_shift_within_those_kJ_per_mol (self-consistent two-component PBE0's)": -1.0, "PBE0-D3(BJ)_entropy_at_298_K_and_1_bar_J_per_mol_K": 142}, "ceiling_on_the_forward_rate_at_300_°C": {"log10_per_s_in_100_Pa_of_N2": {"ωB97M-V": -39.4, "PBE0-D3(BJ)": -39.2, "r²SCAN-D4": -43.0, "ωB97M(2)": -42.5, "CCSD(T)": -40.8}, "in_ωB97M-V": {"at_high_pressure": {"log10_per_s": -36.2, "Arrhenius_energy_kJ_per_mol": 588, "log10_of_the_prefactor_per_s": 17.3}, "log10_of_the_share_of_10_Pa_of_this_reactant_that_this_step_alone_would_split_at_equilibrium": -21.1}}}], "these_channels_together": {"conditions": "10 Pa of the vapour in 100 Pa of N2. In ωB97M-V at 300 °C the fastest is MoO2Br → MoO2 + Br, which has only a ceiling. It's for single molecules, with no oligomer counted.", "fastest_of_them_at_300_°C": "the same in every method", "log10_of_the_ceiling_on_the_forward_rate_per_s": {"100 °C": {"ωB97M-V": -38.1, "PBE0-D3(BJ)": -39.4, "r²SCAN-D4": -40.9, "ωB97M(2)": -41.0, "CCSD(T)": -40.0}, "200 °C": {"ωB97M-V": -27.5, "PBE0-D3(BJ)": -28.5, "r²SCAN-D4": -29.6, "ωB97M(2)": -29.7, "CCSD(T)": -29.0}, "300 °C": {"ωB97M-V": -20.6, "PBE0-D3(BJ)": -21.4, "r²SCAN-D4": -22.4, "ωB97M(2)": -22.4, "CCSD(T)": -21.8}, "400 °C": {"ωB97M-V": -15.8, "PBE0-D3(BJ)": -16.5, "r²SCAN-D4": -17.3, "ωB97M(2)": -17.4, "CCSD(T)": -16.8}}, "spread_across_methods_in_powers_of_ten": {"100 °C": 2.9, "200 °C": 2.2, "300 °C": 1.8, "400 °C": 1.5}, "°C_at_which_the_ceiling_on_the_forward_rate_reaches_0.01_per_s": {"ωB97M-V": "over 800", "PBE0-D3(BJ)": "over 800", "r²SCAN-D4": "over 800", "ωB97M(2)": "over 800", "CCSD(T)": "over 800"}, "°C_at_which_MoO2Br → MoO2 + Br_alone_would_split_1%_of_10_Pa_of_its_reactant_at_equilibrium": {"ωB97M-V": "over 800", "PBE0-D3(BJ)": "over 800", "r²SCAN-D4": "over 800", "ωB97M(2)": "over 800", "CCSD(T)": "over 800"}}, "species": [{"species": "MoO2Br", "spin_in_ωB97M-V": "doublet", "spins_relaxed_in_DFT": ["doublet"], "in_PBE0-D3(BJ)": {"ligands": [{"ligand": "Br", "count": 1, "distances_Å": {"Mo–Br": [2.402]}, "summed_bond_order": 0.86, "intrinsic_charge_e": -0.36}, {"ligand": "O", "count": 2, "distances_Å": {"Mo–O": [1.671]}, "summed_bond_order": 1.92, "intrinsic_charge_e": -0.51}], "centre's_charge_e": {"intrinsic": 1.38, "Bader": 2.1}, "dipole_moment_D": 2.1, "highest_filled_level_eV": -7.53, "orbital_gap_eV": 3.66, "zero_point_energy_kJ_per_mol": 17.7, "entropy_at_298_K_J_per_mol_K": 332, "atoms_Å": "Mo 0.000 0.000 0.000; Br -0.988 2.188 0.081; O -0.290 -0.935 -1.354; O 1.576 -0.163 0.532"}}, {"species": "MoO2", "spin_in_ωB97M-V": "triplet", "spins_relaxed_in_DFT": ["singlet", "triplet"], "other_low_spins'_electronic_energies_over_it_kJ_per_mol": {"broken-symmetry singlet": {"ωB97M-V": 22.9, "PBE0-D3(BJ)": 24.5, "r²SCAN-D4": 19.2, "ωB97M(2)": 23.1}}, "in_PBE0-D3(BJ)": {"ligands": [{"ligand": "O", "count": 2, "distances_Å": {"Mo–O": [1.682]}, "summed_bond_order": 1.94, "intrinsic_charge_e": -0.58}], "centre's_charge_e": {"intrinsic": 1.17, "Bader": 1.72}, "atoms_Å": "Mo 0.000 0.000 0.000; O 1.224 0.783 0.848; O -0.551 0.808 -1.369"}}, {"species": "Br", "spin_in_ωB97M-V": "doublet"}, {"species": "MoOBr", "spin_in_ωB97M-V": "quartet", "spins_relaxed_in_DFT": ["doublet", "quartet"], "other_low_spins'_electronic_energies_over_it_kJ_per_mol": {"broken-symmetry doublet": {"ωB97M-V": 35.7, "PBE0-D3(BJ)": 47.4, "r²SCAN-D4": 44.1, "ωB97M(2)": 46.2}}, "in_PBE0-D3(BJ)": {"ligands": [{"ligand": "Br", "count": 1, "distances_Å": {"Mo–Br": [2.425]}, "summed_bond_order": 0.82, "intrinsic_charge_e": -0.45}, {"ligand": "O", "count": 1, "distances_Å": {"Mo–O": [1.661]}, "summed_bond_order": 2.1, "intrinsic_charge_e": -0.49}], "centre's_charge_e": {"intrinsic": 0.93, "Bader": 1.38}, "atoms_Å": "Mo 0.000 0.000 0.000; Br 2.290 0.196 0.773; O -1.030 -1.258 -0.340"}}, {"species": "O", "spin_in_ωB97M-V": "triplet", "other_low_spins'_electronic_energies_over_it_kJ_per_mol": {"broken-symmetry singlet": {"ωB97M-V": 85.8, "PBE0-D3(BJ)": 72.3, "r²SCAN-D4": 61.5, "ωB97M(2)": 87.5}}}], "relaxed_again_in_plane_waves": {"method": "From the same search, relaxed in rev-vdW-DF2 with the spin held, and with vibrations by finite differences. Its entropy is harmonic, at 1 bar, with softer modes raised to 50 cm⁻¹.", "species": [{"species": "MoO2Br", "in_rev-vdW-DF2": {"spin": "doublet", "entropy_at_298_K_J_per_mol_K": 333, "wavenumbers_cm⁻¹_(imaginary_as_negative)": "123 146 260 363 952 988"}}]}, "notes_on_the_results": {"doubts": ["CCSD(T) is unsure for MoO2, whose T1 diagnostic is 0.040."]}, "run_times": ["search over shapes, conformers and spins, with the learned potential OrbMol-v2, 3 runs (3 to 4 atoms): 15 s each on 4 vCPUs (AMD EPYC).", "rev-vdW-DF2 relaxations and vibrations in plane waves, in the DFT code (4 atoms): 779 s on 8 vCPUs (AMD EPYC).", "single points in four functionals in plane waves, in the DFT code, 6 runs (1 to 4 atoms): 57 to 257 s each on 8 vCPUs (AMD EPYC).", "PBE0-D3(BJ) relaxations and vibrations, in the DFT code, 5 runs (1 to 4 atoms): 6 to 1,182 s each on 4 vCPUs (AMD EPYC).", "single points in four functionals, with PBE0's charges and bond orders, in the DFT code, 8 runs (1 to 4 atoms): 4 to 211 s each on 4 vCPUs (AMD EPYC).", "survey of the ways to fall apart, with the learned potential OrbMol-v2 (4 atoms): 26 s on 4 vCPUs (AMD EPYC).", "PBE0 single points without and with spin–orbit coupling, in the DFT code, 5 runs (1 to 4 atoms): 3 to 33 s each on 4 vCPUs (AMD EPYC).", "CCSD(T) in a triple-zeta basis, and MP2 in a quadruple-zeta one, in the DFT code, 2 runs (3 to 4 atoms): 34 to 105 s each on 8 vCPUs (AMD EPYC).", "CCSD(T) in a triple-zeta basis, and MP2 in a quadruple-zeta one, in the DFT code, 3 runs (1 to 3 atoms): 3 to 106 s each on 4 vCPUs (AMD EPYC)."]}